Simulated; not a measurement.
{"material": "amorphous SiO₂/largely crystalline HfO₂ with an oxide layer of 50% Ac and 50% Ge", "family": "dipole layers between amorphous silica and largely crystalline hafnia", "design": {"dopant": "Ge", "codopant": "Ac", "share": 50}, "added_cations_1e14_per_cm2": {"Ac": 3.63, "Ge": 3.63}, "method": "Learned potentials made this structure. NEP89 quenched the two films, and PET-MAD relaxed them, and then, with every mass set to 25 u, melted the middle of the stack at 5000 K, held it at 3200 K for 4.5 ps, cooled it to 1400 K in 9 ps and then to 100 K, and relaxed it. r²SCAN at 500 eV (PAW, Γ point, dipole correction) then relaxed it for up to 12 steps, towards 0.12 eV/Å. Atoms tagged 0 stayed where the potentials put them, and those tagged 2 moved as one body. The undoped stacks' and crystalline oxides' values were calculated beforehand in the DFT code, with the same PAW files. A threshold shift is the vacuum step of a blank, which is the same stack with a layer of HfO₂, less this stack's.", "check_against_measurements": "This method missed its check: for six elements, differences between mean shifts were 0.32 V off, where 0.25 was allowed and predicting no change gives 0.44. That supports a large change's direction, and not its size. The other quantities are unchecked. No measured shift was compared for Ac. No measured shift was compared for Ge.", "limits": "There is no silicon channel, gate metal or fixed charge, and the layer was put at the interface by hand. The potentials have no explicit long-range electrostatics. PET-MAD's energies favour large dipoles more than r²SCAN's do, so it probably exaggerates differences between layers. The slab's free faces can set its gap. The melt's height is fixed by an assumed volume for each oxide, which the added thickness mostly repeats.", "note": "This is one small glass. Its step scatters from glass to glass by 0.6 to 1.2 V, depending on the layer, so only the mean of many is a prediction. A state's shares are as the DFT code divides it among the atoms, and another division would give other shares.", "zero_of_the_shifts": "The blank only adds HfO₂ to HfO₂, which should shift nothing, yet its vacuum step lies 0.26 ± 0.05 V from that of the stack with no layer, for an unknown cause. So the zero of these shifts is unsure by about that much, and those from the blank were mostly more negative than the measured ones.", "threshold_shift_of_all_cells_V": {"mean": -0.442, "standard_error": 0.082, "cells": 124, "mean_from_the_stack_with_no_layer": -0.177}, "r2SCAN": {"vacuum_step_hafnia_less_silica_eV": -1.662, "slab_gap_eV": 2.155, "highest_filled_state_shares": {"O": 0.94, "Si": 0.05, "Hf": 0.0, "Ac": 0.01, "Ge": 0.0}, "lowest_empty_state_shares": {"O": 0.57, "Si": 0.02, "Hf": 0.01, "Ac": 0.01, "Ge": 0.38}, "threshold_shift_V": -0.028, "largest_force_left_eV_per_angstrom": 2.177, "dopants": {"Ac": {"effective_coordination_number": 5.88, "oxygen_bond_angstrom": 2.523, "share_of_its_oxygens_on_Si": 0.36, "share_of_its_oxygens_on_Hf": 0.5}, "Ge": {"effective_coordination_number": 3.58, "oxygen_bond_angstrom": 1.764, "share_of_its_oxygens_on_Si": 0.36, "share_of_its_oxygens_on_Hf": 0.5}}, "Si_O_Si_bridges": 42, "oxygens_on_one_Si": 12, "O_O_bonds": 0}, "structure_from_the_learned_potentials": {"cell_angstrom": [10.5, 10.5, 29.0], "elements": "O O O O O O O O O Si O O Si Si O Si Si Si O O O O O O O Si O O O O O Si O O O O O O O O O O Si Si Si O Si O O O Si O O O Si Si O O Si Si Si O Si O Si Si O O Si O Si Si O Hf O O O O O O O Hf Hf O O O Hf Hf O Hf O O O Hf Hf O Hf O O O Hf O O O O O O Hf O O O O Hf O O Hf O Hf Hf O O O O Hf O Hf O O O O O Hf O Hf Hf O Hf Hf O Hf O Hf O O O O O O Ac O Ac O O Ge Ge O Ge O O O O O O Ge Ac Ac", "tags": "1001000100101011101011011101100011011110001100100000001011101111101100002221211212211121211222111111121212112122211111221221121112222212212221221111111111111111111111", "positions_angstrom": [[3.27, 2.273, 9.705], [7.977, 2.748, 6.722], [0.426, 9.484, 7.304], [1.776, 10.174, 12.892], [2.584, 2.646, 5.594], [4.185, 0.449, 6.055], [9.515, 9.741, 5.117], [1.619, 5.768, 9.737], [2.039, 4.202, 7.621], [7.746, 1.691, 7.917], [9.848, 10.483, 11.928], [6.371, 1.012, 7.46], [2.409, 0.981, 9.364], [0.568, 9.525, 5.678], [9.017, 3.757, 14.16], [5.301, 5.034, 9.514], [2.765, 6.385, 13.328], [9.56, 9.828, 8.092], [5.434, 0.594, 10.032], [1.297, 8.131, 5.18], [8.425, 5.939, 10.063], [3.154, 10.052, 9.505], [8.597, 4.931, 5.48], [8.838, 8.102, 11.86], [7.561, 2.087, 9.503], [3.714, 3.018, 11.06], [0.085, 3.268, 6.092], [10.406, 4.314, 11.284], [5.724, 6.155, 10.593], [8.351, 9.051, 7.336], [9.152, 0.88, 7.922], [5.559, 10.349, 6.713], [3.974, 2.073, 12.318], [1.454, 6.135, 12.416], [2.138, 6.81, 7.356], [1.241, 0.997, 10.524], [9.766, 9.259, 9.582], [8.876, 1.095, 15.012], [2.59, 4.096, 11.426], [9.245, 4.48, 8.064], [2.243, 1.184, 7.747], [7.773, 6.522, 7.431], [1.298, 5.044, 11.181], [5.256, 7.352, 11.552], [9.147, 3.828, 6.556], [1.614, 5.299, 5.298], [8.556, 5.186, 14.872], [8.038, 7.598, 5.095], [1.598, 0.23, 5.345], [6.657, 4.666, 8.691], [1.607, 3.85, 6.102], [4.051, 5.562, 8.614], [10.165, 6.702, 6.46], [6.602, 9.758, 5.574], [6.867, 1.061, 10.616], [1.216, 6.734, 6.021], [0.444, 2.001, 13.033], [6.4, 7.598, 12.648], [4.735, 9.73, 9.482], [2.69, 1.112, 6.177], [7.942, 7.698, 13.164], [3.929, 6.969, 12.368], [9.036, 9.453, 11.015], [5.018, 8.588, 10.56], [0.791, 0.698, 12.089], [8.066, 5.465, 8.612], [5.055, 3.761, 10.488], [7.619, 10.131, 10.666], [8.619, 6.443, 6.059], [5.19, 9.317, 7.945], [2.451, 5.576, 8.369], [8.099, 9.102, 5.724], [5.761, 3.984, 22.088], [4.291, 7.485, 23.475], [2.996, 2.238, 23.85], [4.251, 9.204, 19.763], [5.438, 9.234, 23.901], [4.355, 2.202, 20.203], [4.809, 6.395, 15.739], [8.291, 3.986, 21.898], [1.801, 2.202, 20.165], [6.878, 5.734, 22.379], [1.627, 2.238, 22.375], [4.704, 0.786, 18.218], [2.404, 3.28, 17.908], [2.409, 7.557, 14.441], [1.628, 9.236, 22.373], [3.093, 7.251, 16.52], [0.189, 2.234, 23.902], [3.197, 0.479, 19.726], [9.619, 9.321, 19.95], [2.996, 9.239, 23.848], [2.995, 5.74, 23.849], [4.291, 0.484, 23.478], [8.723, 4.13, 19.767], [3.584, 9.231, 16.534], [3.187, 3.859, 19.74], [9.046, 7.34, 17.863], [1.916, 5.477, 16.485], [7.442, 3.773, 18.293], [5.835, 9.581, 18.537], [3.041, 7.486, 21.891], [7.054, 9.129, 20.138], [5.436, 5.734, 23.901], [1.852, 9.336, 20.297], [8.246, 5.737, 23.854], [10.233, 4.028, 18.193], [2.568, 3.598, 15.958], [0.511, 3.987, 22.089], [2.006, 0.602, 18.008], [0.512, 7.487, 22.088], [0.19, 9.236, 23.901], [9.542, 7.486, 23.481], [6.669, 8.441, 17.244], [9.798, 0.744, 18.014], [5.897, 2.413, 18.81], [4.673, 3.576, 15.731], [0.564, 2.189, 18.438], [4.29, 3.984, 23.479], [8.291, 0.486, 21.896], [9.693, 2.299, 20.017], [8.247, 2.238, 23.856], [8.293, 7.485, 21.896], [0.111, 5.972, 17.672], [9.904, 5.896, 19.764], [6.878, 2.236, 22.381], [7.199, 0.608, 18.274], [4.857, 4.213, 18.738], [2.271, 5.687, 20.183], [3.041, 0.486, 21.892], [5.763, 0.486, 22.089], [9.544, 0.485, 23.479], [0.512, 0.486, 22.085], [1.626, 5.738, 22.375], [2.794, 7.647, 19.695], [5.438, 2.235, 23.905], [6.879, 9.236, 22.378], [8.636, 0.545, 19.746], [5.765, 7.485, 22.088], [9.541, 3.985, 23.482], [8.247, 9.238, 23.854], [8.748, 7.59, 19.865], [3.038, 3.986, 21.894], [0.188, 5.736, 23.903], [8.407, 6.126, 13.5], [6.931, 1.839, 12.006], [5.906, 4.192, 13.356], [0.716, 2.753, 15.754], [5.444, 1.85, 13.969], [7.062, 5.104, 15.532], [8.145, 4.254, 11.632], [7.125, 2.189, 20.336], [1.544, 7.482, 18.017], [0.928, 8.902, 13.967], [5.22, 4.981, 14.752], [8.049, 8.654, 14.408], [2.508, 0.102, 16.366], [3.304, 5.036, 14.116], [4.136, 7.043, 18.266], [1.061, 9.848, 15.618], [3.193, 1.477, 15.526], [9.638, 5.734, 15.902], [7.312, 5.85, 20.164], [10.014, 2.276, 14.54], [8.91, 9.569, 16.374], [6.357, 6.008, 17.755]]}, "structure_after_r2SCAN": {"cell_angstrom": [10.5, 10.5, 29.0], "elements": "O O O O O O O O O Si O O Si Si O Si Si Si O O O O O O O Si O O O O O Si O O O O O O O O O O Si Si Si O Si O O O Si O O O Si Si O O Si Si Si O Si O Si Si O O Si O Si Si O Hf O O O O O O O Hf Hf O O O Hf Hf O Hf O O O Hf Hf O Hf O O O Hf O O O O O O Hf O O O O Hf O O Hf O Hf Hf O O O O Hf O Hf O O O O O Hf O Hf Hf O Hf Hf O Hf O Hf O O O O O O Ac O Ac O O Ge Ge O Ge O O O O O O Ge Ac Ac", "tags": "1001000100101011101011011101100011011110001100100000001011101111101100002221211212211121211222111111121212112122211111221221121112222212212221221111111111111111111111", "positions_angstrom": [[3.306, 2.304, 9.718], [7.977, 2.748, 6.722], [0.426, 9.484, 7.304], [1.873, 10.081, 12.502], [2.584, 2.646, 5.594], [4.185, 0.449, 6.055], [9.515, 9.741, 5.117], [1.58, 5.733, 9.703], [2.039, 4.202, 7.621], [7.746, 1.691, 7.917], [9.856, 10.633, 11.933], [6.371, 1.012, 7.46], [2.441, 1.028, 9.338], [0.568, 9.525, 5.678], [9.316, 3.941, 14.073], [5.312, 5.046, 9.508], [2.719, 6.318, 13.155], [9.56, 9.828, 8.092], [5.445, 0.6, 10.029], [1.297, 8.131, 5.18], [8.47, 5.993, 10.033], [3.162, 10.093, 9.53], [8.597, 4.931, 5.48], [8.995, 8.199, 11.815], [7.56, 2.108, 9.49], [3.785, 3.036, 11.072], [0.085, 3.268, 6.092], [10.498, 4.087, 11.224], [5.733, 6.175, 10.589], [8.351, 9.051, 7.336], [9.152, 0.88, 7.922], [5.559, 10.349, 6.713], [4.07, 2.098, 12.326], [1.405, 6.173, 12.258], [2.138, 6.81, 7.356], [1.225, 1.088, 10.451], [9.846, 9.341, 9.594], [8.978, 1.377, 14.938], [2.701, 4.172, 11.439], [9.245, 4.48, 8.064], [2.243, 1.184, 7.747], [7.773, 6.522, 7.431], [1.303, 4.961, 11.112], [5.308, 7.376, 11.546], [9.147, 3.828, 6.556], [1.614, 5.299, 5.298], [8.88, 5.381, 14.738], [8.038, 7.598, 5.095], [1.598, 0.23, 5.345], [6.657, 4.666, 8.691], [1.607, 3.85, 6.102], [4.051, 5.562, 8.614], [10.165, 6.702, 6.46], [6.602, 9.758, 5.574], [6.875, 1.079, 10.589], [1.216, 6.734, 6.021], [0.747, 1.943, 13.133], [6.507, 7.69, 12.586], [4.738, 9.742, 9.478], [2.69, 1.112, 6.177], [8.073, 7.773, 13.077], [3.988, 7.016, 12.429], [9.094, 9.559, 10.994], [4.986, 8.61, 10.583], [0.798, 0.82, 11.982], [8.066, 5.465, 8.612], [5.119, 3.774, 10.494], [7.653, 10.161, 10.641], [8.619, 6.443, 6.059], [5.19, 9.317, 7.945], [2.451, 5.576, 8.369], [8.099, 9.102, 5.724], [6.127, 4.366, 21.905], [4.657, 7.867, 23.292], [3.361, 2.62, 23.667], [4.539, 9.56, 19.589], [5.804, 9.617, 23.718], [4.705, 2.541, 19.987], [4.998, 6.577, 15.478], [8.656, 4.368, 21.715], [2.144, 2.54, 19.971], [7.243, 6.117, 22.196], [1.992, 2.62, 22.192], [4.941, 1.09, 17.965], [2.724, 3.572, 17.737], [2.234, 7.616, 14.253], [1.994, 9.619, 22.19], [3.341, 7.399, 16.435], [0.555, 2.617, 23.719], [3.496, 0.855, 19.576], [9.946, 9.694, 19.582], [3.362, 9.622, 23.665], [3.36, 6.123, 23.666], [4.657, 0.867, 23.295], [9.019, 4.474, 19.594], [3.531, 9.435, 15.743], [3.5, 4.208, 19.56], [9.188, 7.589, 17.687], [2.175, 5.752, 16.459], [7.749, 4.14, 18.104], [6.167, 9.985, 18.468], [3.407, 7.869, 21.708], [7.422, 9.512, 19.99], [5.802, 6.116, 23.717], [2.154, 9.715, 20.112], [8.611, 6.12, 23.671], [10.502, 4.398, 18.018], [2.818, 3.87, 15.763], [0.877, 4.369, 21.906], [2.238, 0.821, 17.845], [0.878, 7.869, 21.904], [0.555, 9.618, 23.718], [9.908, 7.868, 23.298], [6.767, 8.888, 17.037], [10.064, 1.156, 17.784], [6.208, 2.788, 18.604], [4.947, 3.798, 15.698], [0.84, 2.567, 18.224], [4.656, 4.366, 23.296], [8.657, 0.868, 21.713], [10.043, 2.668, 19.837], [8.613, 2.62, 23.672], [8.658, 7.867, 21.713], [0.366, 6.317, 17.524], [10.29, 6.28, 19.596], [7.244, 2.619, 22.197], [7.488, 1.0, 18.11], [5.164, 4.606, 18.584], [2.613, 6.054, 19.976], [3.406, 0.869, 21.709], [6.129, 0.869, 21.905], [9.909, 0.867, 23.296], [0.878, 0.868, 21.901], [1.992, 6.12, 22.192], [3.065, 8.034, 19.542], [5.803, 2.617, 23.722], [7.245, 9.618, 22.195], [8.975, 0.936, 19.552], [6.131, 7.867, 21.904], [9.907, 4.368, 23.299], [8.612, 9.621, 23.67], [9.133, 7.941, 19.724], [3.404, 4.369, 21.711], [0.554, 6.119, 23.72], [8.57, 6.22, 13.359], [7.0, 1.86, 11.973], [6.078, 4.367, 13.288], [0.939, 2.935, 15.747], [5.643, 1.96, 13.954], [7.401, 5.307, 15.48], [8.164, 4.27, 11.55], [7.472, 2.614, 20.128], [1.811, 7.882, 17.813], [2.023, 9.414, 14.06], [5.666, 5.122, 14.762], [8.28, 8.68, 14.346], [2.764, 0.473, 16.253], [3.139, 5.094, 14.087], [4.394, 7.462, 18.058], [1.141, 10.285, 15.344], [3.37, 1.753, 15.287], [9.97, 6.002, 15.703], [7.677, 6.216, 19.982], [10.231, 2.457, 14.534], [8.98, 9.858, 16.301], [6.677, 6.397, 17.669]]}, "run_times": ["melt and quench of 2 cells with the learned potential PET-MAD, 64 runs (166 atoms): 2,563 to 6,130 s each on 4 vCPUs (AMD EPYC, Intel Xeon).", "r²SCAN relaxation, 128 runs (166 atoms): 280 to 3,673 s each on 16 vCPUs (AMD EPYC, Intel Xeon).", "HSE06 single point, 4 runs (166 atoms): 729 to 1,142 s each on 16 vCPUs (AMD EPYC)."]}